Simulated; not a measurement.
{"formula": "CaV2O6·4H2O", "space_group": "P-1", "property": "band gap under pressure", "method": {"name": "r²SCAN, from cells of slightly less and more volume with the shape and atoms relaxed, at 0 K", "program": "dft", "known_error": "In our tests of r²SCAN on nine mostly stiff crystals without moments, the gap's dE/d ln V was on average 1.0 eV from the measured one and its dE/dP 7 meV per GPa, though a soft crystal's error per GPa can be many times that."}, "notes": ["The remaining notes are on the crystal's structure and ground state.", "In our tests on thirteen oxides of pentavalent V, the gap in r²SCAN was from 13% narrower than the measured one to 30% wider, and more often wider."], "values": {"gap_slope_with_pressure_meV_per_GPa": 29.2, "gap_slope_with_log_volume_eV": -1.23, "least_direct_gap_slope_with_log_volume_eV": -2.14, "hydrostatic_bulk_modulus_GPa": 42.1}, "structure": {"cell": {"a": 6.855, "b": 8.402, "c": 8.684, "alpha": 66.19, "beta": 78.64, "gamma": 65.87}, "sites": [["Ca", "2i", 0.1518, 0.3388, 0.3493], ["V", "2i", 0.1054, 0.1191, 0.8309], ["V", "2i", 0.3629, 0.9376, 0.1694], ["O", "2i", 0.0162, 0.6646, 0.1822], ["O", "2i", 0.0791, 1.0059, 0.1156], ["O", "2i", 0.1197, 0.6834, 0.779], ["O", "2i", 0.182, 0.1259, 0.636], ["O", "2i", 0.2122, 0.5152, 0.5085], ["O", "2i", 0.3065, 0.0297, 0.316], ["O", "2i", 0.2992, 0.3821, 0.064], ["O", "2i", 0.3772, 0.0133, 0.9164], ["O", "2i", 0.4513, 0.71, 0.264], ["O", "2i", 0.4586, 0.7857, 0.6159], ["H", "2i", 0.0483, 0.7883, 0.8183], ["H", "2i", 0.2479, 0.7048, 0.7152], ["H", "2i", 0.2295, 0.4909, 0.9664], ["H", "2i", 0.2832, 0.5941, 0.4219], ["H", "2i", 0.3185, 0.4325, 0.5949], ["H", "2i", 0.4324, 0.3129, 0.0199], ["H", "2i", 0.4174, 0.8507, 0.4973], ["H", "2i", 0.3967, 0.8939, 0.6514]], "relaxed_in": "r²SCAN", "starting_structure": "a measured one from the Crystallography Open Database"}, "ground_state": {"method": "r²SCAN", "program": "dft", "energy_above_hull_meV_per_atom": 4, "band_gap_eV": 3.35, "magnetic_order": "none"}, "notes_on_the_results": {"notes": ["With 2% less and more volume (steps of 0.02 in ln V), and the shape and atoms relaxed, the pressure changes by +0.88 and −0.80 GPa, which is a bulk modulus of 42.1 GPa. Each 1% of volume changes a by 0.29%, b by 0.65% and c by 0.24%, and the angles too.", "The r²SCAN gap changes by +26 meV when squeezed and by −23 meV when stretched, so dE/d ln V is −1.23 eV and dE/dP is 29.2 meV per GPa.", "The least direct gap changes by +43 meV when squeezed and by −43 meV when stretched, so its dE/d ln V is −2.14 eV and its dE/dP is 50.9 meV per GPa."]}, "run_times": {"this_property": ["r²SCAN relaxation in a fixed cell, 11 runs (42 atoms, 112 k-points): from 38 s (4 steps) to 76 s (7 steps) on 16 vCPUs, summing to 10 min.", "r²SCAN single point with band energies, 3 runs (42 atoms, 36 k-points): from 15 s (bands at 56 k-points) to 23 s (bands at 80 k-points) on 16 vCPUs (AMD EPYC), summing to 61 s.", "Together these used 3.0 vCPU-hours."]}}